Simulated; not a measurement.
{"formula": "LaMnFeC2", "space_group": "I-4m2", "property": "magnetic ground state among collinear orders", "method": {"name": "r²SCAN", "program": "dft", "known_error": "On metals of V to Ni other than oxides and halides in our tests, it told rightly whether a magnet has a net moment or is an antiferromagnet in 82 of 96, made strong magnets' net moments 14% too large on average, and gave moments to 13 of 22 that have no magnetic order. Its competing phases and elements may have used any of our builds. Put on one zero, their energies agreed within 0.13 meV per atom in nine of ten, but about one magnetic run in fifty ended in another state."}, "notes": ["The moments are spins alone, and a site's is that within a sphere whose radius is about 0.4 of its atom's shortest bond.", "Moments that are too large can reverse the polarisation's sign, as they do in iron.", "r²SCAN puts the magnetic metals Cr, Fe and Co too low in energy beside many of their compounds, so one that has been made can seem unstable, most of all where that element is among its competing phases.", "In our tests r²SCAN made most magnetic metals' net moments too large, a few by over half. A weak moment can be several times too large, and even a large one may not be real."], "caution": "Some of these results are doubtful; see the notes after them.", "values": {"magnetic_order": "ferromagnetic", "kind_of_order_is_decided_in_this_method": true, "net_moment_μB_per_formula_unit": 2.7, "magnetisation_T": 0.5, "site_moments_μB": {"La": -0.09, "Mn": 1.84, "Fe": 1.07, "C": -0.13}, "spin_polarisation_at_fermi_level_percent": -14, "list_of_orders": [{"order": "parallel spins", "energy_meV_per_magnetic_atom": 0}, {"order": "spins opposed in none of the Fe–Mn pairs at 2.40 Å, none of the Fe–Fe pairs at 3.39 Å and all of the Fe–Mn pairs at 5.48 Å", "energy_meV_per_magnetic_atom": 6.3}, {"order": "spins opposed in half of the Fe–Mn pairs at 2.40 Å, half of the Fe–Fe pairs at 3.39 Å and half of the Fe–Mn pairs at 5.48 Å (1.3 μB on Fe)", "energy_meV_per_magnetic_atom": 83}, {"order": "Fe opposed to Mn (spins opposed in all of the Fe–Mn pairs at 2.40 Å, none of the Fe–Fe pairs at 3.39 Å and all of the Fe–Mn pairs at 5.48 Å) (1.5 μB on Fe)", "energy_meV_per_magnetic_atom": 132}]}, "structure": {"cell": {"a": 3.391, "c": 10.97}, "sites": [["La", "2a", 0, 0, 0], ["Mn", "2c", 0, 0.5, 0.25], ["Fe", "2d", 0, 0.5, 0.75], ["C", "4e", 0, 0, 0.344]], "relaxed_in": "r²SCAN", "starting_structure": "a calculated one from the Alexandria database"}, "ground_state": {"method": "r²SCAN", "program": "dft", "energy_above_hull_meV_per_atom": 101}, "notes_on_the_results": {"notes": ["By their coarse meshes of k-points, the list's energies can be several meV off.", "The polarisation is averaged over about 0.1 eV, and is negative since it favours the minority spin.", "This is the lowest state found from 16 collinear starts. The list's distances and energies, per Mn or Fe atom, are from rougher runs with fewer k-points, on the structure relaxed from parallel spins. With the two compared states relaxed and with the full k-points, the best other state lies 5.4 meV per Mn or Fe atom higher. The list leaves out further states, from +94 up."]}}